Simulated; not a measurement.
{"material": "Cu(001) on W₂B(101) (CuAl₂ structure)", "family": "metal films on borides", "design": {"metal": "Cu(001)", "substrate": "W2B(101)"}, "interface": "Cu(001) on W₂B(101) (CuAl₂ structure)", "metal_structure": "fcc", "model": "A clean film on a clean face, at 0 K. It is strained to a common cell with at least six of its atoms to a layer, and never to a smaller one or a multiple of that, even where the two lattices match, so it usually meets the face at many different sites. The work of adhesion is the work to part them, or twice the metal's surface energy if that is less. The contact angle follows from it by the Young–Dupré equation.", "method": "r²SCAN+rVV10 with PAW at 450 eV, in the DFT code. The learned potential PET-MAD searched for the face's reconstruction and the film's placing, and DFT relaxed the lowest that it found, with the ceramic's lower half held and the film's outer layers rigid. There is no dipole correction. Each material's crystal and surface energy, and an insulator's band edges, were calculated once beforehand, and aren't among this design's timed runs.", "check_against_measurements": {"summary": "The work of adhesion was compared with published wetting, mostly read at second hand (Samsonov 1973, Passerone 2006 and 2007, and others). Nearly all is of liquid drops, whose works were divided by 0.78, the median ratio of the liquids' measured tensions to the calculated surface energies. On 18 pairs, changes were 1.21 J/m² off, against 1.36 for predicting none. All 18 were calculated to wet fully, though 13 were measured at over 90°, perhaps on oxidised faces. Each value is then twice the metal's surface energy, whatever the substrate. With one disputed pair, Cu on TiB₂, the method is no better than predicting no change. The height is unchecked. Those pairs are all on TiB₂, ZrB₂ and HfB₂, so the other borides are unchecked, as are films of Sb, Bi and compounds.", "properties": {"work of adhesion": {"bar": "missed, with an error in a change of 1.21 J/m² where at most 0.45 was allowed, and 55% of signs right where 80% were needed", "least_change_taken_as_resolved": "1.3 J/m²"}}}, "work_of_adhesion_J_per_m2": 3.95, "work_to_part_J_per_m2": 3.95, "work_to_part_before_sides_relax_J_per_m2": 4.86, "work_to_part_by_PET_MAD_J_per_m2": 3.24, "given_back_as_sides_relax_J_per_m2": {"film": 0.73, "ceramic": 0.17}, "contact_angle_degrees": 17, "metal_surface_energy_J_per_m2": 2.02, "ceramic_surface_energy_mean_of_both_faces_J_per_m2": 3.9, "first_layer_above_highest_ceramic_atom_angstrom": 1.7, "first_layer_to_nearest_ceramic_atom": {"Cu–W": {"least_angstrom": 2.4, "mean_angstrom": 2.61, "film_atoms": 13, "film_atoms_near_the_least": 13, "near_means_within_angstrom": 0.35}, "Cu–B": {"least_angstrom": 2.11, "mean_angstrom": 2.75, "film_atoms": 13, "film_atoms_near_the_least": 5, "near_means_within_angstrom": 0.35}}, "in_the_top_angstrom_of_a_cell_of_the_bare_face": "2 W and 1 B", "area_angstrom2": 81.1, "film_principal_strains": [0.0311, -0.0457], "angle_as_laid_between_film_shortest_in_plane_bond_and_face_shortest_repeat_degrees": 7.6, "k_mesh": [5, 2, 1], "crystals": ["W₂B is indexed in I4/mcm, with a = 5.551 Å, c = 4.748 Å, as DFT relaxed it. It started from the Crystallography Open Database's entry 1511333, which PET-MAD relaxed first."], "structure_relaxed_by_PET_MAD": {"cell_angstrom": [[3.358, 4.42, 0.0], [-11.632, 8.839, 0.0], [0.0, 0.0, 27.762]], "elements": ["W", "W", "W", "W", "B", "B", "B", "B", "W", "W", "W", "W", "W", "W", "W", "W", "B", "B", "B", "B", "W", "W", "W", "W", "W", "W", "W", "W", "B", "B", "B", "B", "W", "W", "W", "W", "W", "W", "W", "W", "B", "B", "B", "B", "W", "W", "W", "W", "W", "W", "W", "W", "B", "B", "B", "B", "W", "W", "W", "W", "W", "W", "W", "W", "B", "B", "B", "B", "W", "W", "W", "W", "Cu", "Cu", "Cu", "Cu", "Cu", "Cu", "Cu", "Cu", "Cu", "Cu", "Cu", "Cu", "Cu", "Cu", "Cu", "Cu", "Cu", "Cu", "Cu", "Cu", "Cu", "Cu", "Cu", "Cu", "Cu", "Cu", "Cu", "Cu", "Cu", "Cu", "Cu", "Cu", "Cu", "Cu", "Cu", "Cu", "Cu", "Cu", "Cu", "Cu", "Cu", "Cu", "Cu", "Cu", "Cu", "Cu", "Cu", "Cu", "Cu", "Cu", "Cu", "Cu"], "positions_angstrom": [[-3.309, 8.253, 5.5], [-7.897, 8.253, 5.5], [2.507, 3.834, 5.5], [-2.08, 3.834, 5.5], [-5.526, 7.701, 5.567], [-10.113, 7.701, 5.567], [0.29, 3.282, 5.567], [-4.297, 3.282, 5.567], [-4.447, 5.588, 5.92], [-5.675, 10.007, 5.92], [-10.263, 10.007, 5.92], [0.141, 5.588, 5.92], [-2.14, 6.293, 7.037], [-6.728, 6.293, 7.037], [-7.956, 10.713, 7.037], [-0.912, 1.873, 7.037], [-6.781, 8.662, 7.468], [-11.368, 8.662, 7.468], [-0.965, 4.243, 7.468], [-5.552, 4.243, 7.468], [-4.476, 8.066, 7.722], [-9.063, 8.066, 7.722], [1.34, 3.646, 7.722], [-3.247, 3.646, 7.722], [-4.463, 5.702, 8.917], [-5.691, 10.122, 8.917], [-10.279, 10.122, 8.917], [0.125, 5.702, 8.917], [-2.171, 5.136, 9.205], [-6.758, 5.136, 9.205], [-7.987, 9.555, 9.205], [-0.942, 0.716, 9.205], [-2.247, 7.495, 9.494], [-6.834, 7.495, 9.494], [-8.063, 11.915, 9.494], [-1.018, 3.076, 9.494], [-4.545, 8.103, 10.749], [-9.131, 8.111, 10.744], [1.266, 3.686, 10.734], [-3.32, 3.673, 10.759], [-3.358, 6.022, 10.991], [-7.948, 6.028, 10.993], [-9.173, 10.456, 10.989], [-2.119, 1.603, 10.96], [-5.659, 5.49, 11.342], [-6.888, 9.913, 11.325], [0.157, 1.085, 11.32], [-1.076, 5.498, 11.337], [-2.347, 7.538, 12.53], [-6.939, 7.545, 12.522], [-8.151, 11.982, 12.502], [-1.144, 3.128, 12.52], [-4.706, 7.009, 12.914], [-5.91, 11.442, 12.881], [1.142, 2.611, 12.863], [-0.123, 7.0, 12.976], [-3.446, 4.941, 13.152], [-4.675, 9.378, 13.15], [-9.248, 9.405, 13.142], [1.146, 4.966, 13.107], [-5.78, 5.536, 14.464], [-6.993, 9.976, 14.389], [0.089, 1.17, 14.366], [-1.15, 5.469, 14.482], [-5.716, 7.811, 14.494], [-6.954, 12.298, 14.528], [0.106, 3.448, 14.434], [-1.106, 7.755, 14.498], [-3.429, 7.224, 14.834], [-8.062, 7.372, 14.846], [-9.25, 11.885, 14.832], [-2.141, 2.728, 14.902], [-8.939, 14.051, 16.794], [-9.223, 11.638, 17.236], [-6.069, 13.858, 15.993], [-11.814, 17.944, 15.85], [-11.397, 14.563, 16.853], [-8.277, 16.478, 16.544], [-14.039, 17.506, 16.793], [-10.408, 19.479, 16.933], [-15.492, 19.841, 17.059], [-16.459, 18.037, 15.883], [-13.079, 19.876, 16.89], [-18.376, 20.296, 16.636], [-15.368, 22.262, 16.85], [-7.465, 15.176, 18.661], [-7.666, 12.818, 18.645], [-8.0, 10.379, 18.723], [-9.472, 17.934, 18.616], [-9.907, 15.601, 18.547], [-10.338, 13.188, 18.682], [-12.018, 18.286, 18.533], [-12.408, 15.956, 18.676], [-14.202, 21.042, 18.725], [-14.539, 18.629, 18.816], [-15.008, 16.272, 18.707], [-16.85, 21.318, 18.571], [-17.153, 18.937, 18.573], [-8.786, 14.201, 20.482], [-9.183, 11.821, 20.482], [-6.222, 13.861, 20.482], [-10.954, 16.92, 20.482], [-11.351, 14.541, 20.482], [-8.389, 16.58, 20.482], [-13.518, 17.26, 20.482], [-10.557, 19.3, 20.482], [-15.686, 19.98, 20.482], [-16.083, 17.6, 20.482], [-13.122, 19.64, 20.482], [-18.251, 20.32, 20.482], [-15.289, 22.36, 20.482], [-7.306, 15.221, 22.262], [-7.702, 12.841, 22.262], [-8.099, 10.461, 22.262], [-9.473, 17.94, 22.262], [-9.87, 15.56, 22.262], [-10.267, 13.181, 22.262], [-12.038, 18.28, 22.262], [-12.435, 15.9, 22.262], [-14.205, 21.0, 22.262], [-14.602, 18.62, 22.262], [-14.999, 16.24, 22.262], [-16.77, 21.34, 22.262], [-17.167, 18.96, 22.262]]}, "structure_relaxed_by_DFT": {"cell_angstrom": [[3.358, 4.42, 0.0], [-11.632, 8.839, 0.0], [0.0, 0.0, 27.762]], "elements": ["W", "W", "W", "W", "B", "B", "B", "B", "W", "W", "W", "W", "W", "W", "W", "W", "B", "B", "B", "B", "W", "W", "W", "W", "W", "W", "W", "W", "B", "B", "B", "B", "W", "W", "W", "W", "W", "W", "W", "W", "B", "B", "B", "B", "W", "W", "W", "W", "W", "W", "W", "W", "B", "B", "B", "B", "W", "W", "W", "W", "W", "W", "W", "W", "B", "B", "B", "B", "W", "W", "W", "W", "Cu", "Cu", "Cu", "Cu", "Cu", "Cu", "Cu", "Cu", "Cu", "Cu", "Cu", "Cu", "Cu", "Cu", "Cu", "Cu", "Cu", "Cu", "Cu", "Cu", "Cu", "Cu", "Cu", "Cu", "Cu", "Cu", "Cu", "Cu", "Cu", "Cu", "Cu", "Cu", "Cu", "Cu", "Cu", "Cu", "Cu", "Cu", "Cu", "Cu", "Cu", "Cu", "Cu", "Cu", "Cu", "Cu", "Cu", "Cu", "Cu", "Cu", "Cu", "Cu"], "positions_angstrom": [[-3.309, 8.253, 5.5], [-7.897, 8.253, 5.5], [2.507, 3.834, 5.5], [-2.08, 3.834, 5.5], [-5.526, 7.701, 5.567], [-10.113, 7.701, 5.567], [0.29, 3.282, 5.567], [-4.297, 3.282, 5.567], [-4.447, 5.588, 5.92], [-5.675, 10.007, 5.92], [-10.263, 10.007, 5.92], [0.141, 5.588, 5.92], [-2.14, 6.293, 7.037], [-6.728, 6.293, 7.037], [-7.956, 10.713, 7.037], [-0.912, 1.873, 7.037], [-6.781, 8.662, 7.468], [-11.368, 8.662, 7.468], [-0.965, 4.243, 7.468], [-5.552, 4.243, 7.468], [-4.476, 8.066, 7.722], [-9.063, 8.066, 7.722], [1.34, 3.646, 7.722], [-3.247, 3.646, 7.722], [-4.463, 5.702, 8.917], [-5.691, 10.122, 8.917], [-10.279, 10.122, 8.917], [0.125, 5.702, 8.917], [-2.171, 5.136, 9.205], [-6.758, 5.136, 9.205], [-7.987, 9.555, 9.205], [-0.942, 0.716, 9.205], [-2.247, 7.495, 9.494], [-6.834, 7.495, 9.494], [-8.063, 11.915, 9.494], [-1.018, 3.076, 9.494], [-4.549, 8.109, 10.744], [-9.132, 8.115, 10.746], [1.267, 3.695, 10.727], [-3.32, 3.683, 10.749], [-3.364, 6.022, 10.973], [-7.945, 6.025, 10.968], [-9.176, 10.453, 10.972], [-2.132, 1.605, 10.954], [-5.665, 5.514, 11.326], [-6.894, 9.941, 11.318], [0.144, 1.117, 11.306], [-1.083, 5.518, 11.329], [-2.355, 7.545, 12.495], [-6.951, 7.556, 12.49], [-8.164, 11.996, 12.48], [-1.155, 3.137, 12.491], [-4.712, 7.034, 12.889], [-5.934, 11.477, 12.898], [1.121, 2.64, 12.861], [-0.122, 7.026, 12.957], [-3.458, 4.948, 13.112], [-4.692, 9.388, 13.118], [-9.266, 9.419, 13.117], [1.13, 4.977, 13.082], [-5.79, 5.548, 14.393], [-7.018, 9.981, 14.346], [0.062, 1.167, 14.308], [-1.159, 5.492, 14.434], [-5.746, 7.832, 14.477], [-6.976, 12.309, 14.51], [0.074, 3.459, 14.409], [-1.138, 7.784, 14.468], [-3.444, 7.27, 14.786], [-8.073, 7.404, 14.816], [-9.293, 11.908, 14.805], [-2.167, 2.761, 14.89], [-8.883, 14.015, 16.743], [-9.205, 11.615, 17.184], [-6.153, 13.858, 15.999], [-11.872, 18.003, 15.794], [-11.36, 14.477, 16.773], [-8.268, 16.416, 16.494], [-14.091, 17.55, 16.72], [-10.382, 19.487, 16.841], [-15.529, 19.838, 17.012], [-16.511, 18.044, 15.867], [-13.105, 19.91, 16.82], [-18.346, 20.282, 16.595], [-15.425, 22.281, 16.795], [-7.454, 15.156, 18.594], [-7.665, 12.8, 18.583], [-8.017, 10.366, 18.676], [-9.483, 17.91, 18.522], [-9.905, 15.572, 18.472], [-10.337, 13.165, 18.616], [-12.032, 18.284, 18.446], [-12.391, 15.937, 18.591], [-14.217, 21.035, 18.656], [-14.549, 18.624, 18.751], [-14.999, 16.263, 18.615], [-16.861, 21.308, 18.508], [-17.176, 18.926, 18.518], [-8.788, 14.188, 20.395], [-9.185, 11.808, 20.395], [-6.223, 13.848, 20.395], [-10.955, 16.908, 20.395], [-11.352, 14.528, 20.395], [-8.391, 16.568, 20.395], [-13.52, 17.248, 20.395], [-10.558, 19.288, 20.395], [-15.688, 19.968, 20.395], [-16.084, 17.588, 20.395], [-13.123, 19.628, 20.395], [-18.252, 20.308, 20.395], [-15.291, 22.347, 20.395], [-7.307, 15.208, 22.175], [-7.704, 12.828, 22.175], [-8.101, 10.448, 22.175], [-9.475, 17.928, 22.175], [-9.872, 15.548, 22.175], [-10.268, 13.168, 22.175], [-12.039, 18.268, 22.175], [-12.436, 15.888, 22.175], [-14.207, 20.988, 22.175], [-14.604, 18.608, 22.175], [-15.001, 16.228, 22.175], [-16.771, 21.328, 22.175], [-17.168, 18.948, 22.175]]}, "run_times": ["search of a film's placings with PET-MAD (124 atoms): 105 s on 16 vCPUs (AMD EPYC).", "r²SCAN+rVV10 relaxation of a slab, 5 runs (52 to 124 atoms): 48 to 835 s each on 16 vCPUs (AMD EPYC, Intel Xeon)."]}